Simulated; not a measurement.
{"formula": "BiO(IO3)", "space_group": "Pca2_1", "property": "the gap in a hybrid whose exact exchange follows the crystal's screening at every distance", "method": {"name": "a range-separated dielectric-dependent hybrid, starting from the crystal as relaxed in r²SCAN+rVV10", "program": "dft", "run_in": "DD-RSH-CAM with spin–orbit coupling", "in_general": "DD-RSH-CAM (Chen et al., 2018, Phys. Rev. Materials 2, 073803) has full exact exchange at short range, and at long range a share 1/ε∞, by r²SCAN. Elements beyond Ni bring spin–orbit coupling, except beside some lanthanides. Zero-point motion is omitted. On 37 semiconductors without O or Cu, at measured cells, its mean error was 0.16 eV, and plain HSE06's 0.22. Many oxides' gaps are 0.5 to 1 eV too wide. The DFT code gives the permittivity, the screening and the levels. Our own scripts fit the range, and find the band edges, taking levels between the k-mesh's points from a like hybrid of shorter range."}, "structure": {"cell": {"a": 5.621, "b": 11.016, "c": 5.702}, "sites": [["Bi", "4a", 0.016, 0.1102, 0], ["I", "4a", 0.0021, 0.368, 0.4776], ["O", "4a", 0.1177, 0.2189, 0.3859], ["O", "4a", 0.1531, 0.7017, 0.227], ["O", "4a", 0.2398, 0.001, 0.7359], ["O", "4a", 0.2418, 0.4315, 0.1342]], "relaxed_in": "r²SCAN+rVV10", "starting_structure": "a measured one from the Crystallography Open Database"}, "values": {"band_gap_by_DD-RSH-CAM_in_eV": 4.02, "excess_of_the_least_direct_gap_over_the_band_gap_by_DD-RSH-CAM_in_eV": 0.26, "electronic_permittivity_by_r²SCAN": 5.34, "inverse_range_of_the_screening_in_Å⁻¹": 1.34}, "notes_on_the_results": {"notes": ["The DFT code calculated the crystal as relaxed in r²SCAN+rVV10, with no atom moved, and made its orbitals self-consistent in the dielectric-dependent hybrid DD-RSH-CAM. Here its share of exact exchange falls from 100% at short range to 18.7% at long range, and the rest is PBE's. The share is half way down when two electrons are 0.36 Å apart.", "The share at long range is the inverse of the electronic permittivity, which by perturbation theory in r²SCAN is 5.34, the mean of the principal values 4.96, 5.52 and 5.53.", "The inverse range, μ = 1.34 Å⁻¹, is fitted to the screening, as calculated at 1482 wavevectors in the random-phase approximation on r²SCAN's bands.", "Band gap in DD-RSH-CAM, with spin–orbit coupling: 4.02 eV, indirect, from a point near k = (0.41, 0.49, 0) to a point near k = (0, 0.42, 0). The least direct gap is 4.28 eV, at a point near k = (0.06, 0.5, 0). Without the coupling the band gap is 4.23 eV. The change that the coupling makes was found on a coarser k-mesh. Here k is in the reciprocal axes of the conventional cell."]}, "run_times": {"this_calculation": ["r²SCAN DFPT permittivity and Born charges with their ground state (24 atoms, 24 k-points, further k-points of its own for the field's response): 59 s on 16 vCPUs (Intel Xeon).", "RPA@r²SCAN dielectric matrix at one q-point with its ground state (24 atoms, 2 k-points, 1,473 empty bands, 150 eV screening cutoff): 29 s on 16 vCPUs (AMD EPYC).", "DD-RSH-CAM single point, 2 runs (24 atoms): 92 s (18 k-points) and 98 s (24 k-points) on 16 vCPUs.", "DD-RSH-CAM's screened stand-in single point with band energies, 2 runs (24 atoms): 2.4 min (24 k-points, bands at 7 k-points) and 3.5 min (18 k-points, bands at 9 k-points) on 16 vCPUs.", "r²SCAN+SOC single point with band energies (24 atoms, 18 k-points, with a search for the band edges over many further k-points): 28 s on 16 vCPUs (AMD EPYC).", "DD-RSH-CAM+SOC single point (24 atoms, 18 k-points): 13 min on 16 vCPUs (AMD EPYC).", "DD-RSH-CAM's screened stand-in+SOC single point with band energies (24 atoms, 18 k-points, bands at 4 k-points): 10 min on 16 vCPUs (AMD EPYC).", "Together these used 8.9 vCPU-hours."]}}